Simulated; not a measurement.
{"formula": "Tl4Ce3YS8", "space_group": "R-3m", "property": "relaxed structure and formation energy", "method": {"name": "r²SCAN+rVV10", "program": "our DFT code"}, "notes": ["A learned potential took the relaxation's first steps, and DFT finished it. No distortion of lower symmetry was looked for, except any that an order of spins or orbitals brings, so the crystal may be unstable against one.", "The values with spin–orbit coupling rest on a further run, with no atom moved and the spins started along c. All the others leave it out. In our tests on six compounds, our DFT code and VASP differed by 0.01 eV per atom on average in the coupling's effect on the formation energy.", "The hull is built from a list of measured and predicted phases of these elements, in the same method. Most of those were relaxed by a learned potential and then loosely by DFT, which in a few left the potential's cell as it was.", "In our tests the cohesive energies of 22 transition metals missed by 0.4 eV per atom on average, and a compound carries its elements' errors in proportion.", "Without spin–orbit coupling, which lowers free atoms of Tl, Pb, Bi and Po, the cohesive energy is too high.", "A label such as Tl1 counts that element's sites, in the structure's order.", "Our list of phases has no other structure of this formula, so none was compared.", "r²SCAN leaves the 4f electron of trivalent Ce at the Fermi level, which can make an insulator a metal. A partly filled 4f shell has several states in r²SCAN, and a calculation can end in one that is up to 0.1 eV per atom above the lowest.", "With spin–orbit coupling a gap in r²SCAN+rVV10 is usually too narrow, so it needn't be nearer the real one than the gap without.", "r²SCAN+rVV10 can choose the wrong magnetic order, or give one to a crystal that really has none.", "The moment on Ce is the spin alone, without the orbital moment, which opposes the spin and is usually larger."], "caution": "Some of these results are doubtful; see the notes after them.", "structure": {"cell": {"a": 8.291, "c": 22.204}, "sites": [["Tl", "3a", 0, 0, 0], ["Tl", "9e", 0.5, 0, 0], ["Ce", "9d", 0.5, 0, 0.5], ["Y", "3b", 0, 0, 0.5], ["S", "6c", 0, 0, 0.2359], ["S", "18h", 0.1622, 0.8378, 0.5679]], "relaxed_in": "r²SCAN+rVV10", "before_relaxation": {"source": "a calculated one from the Alexandria database", "space_group": "R-3m", "cell": {"a": 8.309, "c": 22.467}, "sites": [["Tl", "3a", 0, 0, 0], ["Tl", "9e", 0.5, 0, 0], ["Ce", "9d", 0.5, 0, 0.5], ["Y", "3b", 0, 0, 0.5], ["S", "6c", 0, 0, 0.2341], ["S", "18h", 0.1634, 0.8366, 0.5665]]}}, "values": {"formation_energy_eV_per_atom": -1.688, "energy_above_hull_meV_per_atom": 4, "cohesive_energy_eV_per_atom": 4.9, "band_gap_eV": 0.82, "density_g_per_cm3": 5.97, "volume_Å3_per_atom": 27.54, "magnetic_order": "ferromagnetic", "kind_of_order_is_decided_in_this_method": false, "net_moment_μB_per_formula_unit": 3.0, "formation_energy_with_spin_orbit_eV_per_atom": -1.647, "band_gap_with_spin_orbit_eV": 0.69, "dimensions_of_bonding": 3, "is_polar": false, "nearest_neighbours_Å": {"Y–S": 2.77, "Ce–S": 2.84, "Tl–S": 3.22}, "neighbours": {"Tl1": "6 S at 3.29 Å [TlS₆ octahedron, angles 81 to 99°]", "Tl2": "6 S (4 at 3.22 and 2 at 3.23 Å) [TlS₆ octahedron, angles 77 to 103°]", "Ce": "6 S (2 at 2.84 and 4 at 2.86 Å) [CeS₆ octahedron, angles 84 to 96°]", "Y": "6 S at 2.77 Å [YS₆ octahedron, angles 87 to 93°]", "S1": "3 Ce at 2.84 Å and 3 Tl at 3.23 Å", "S2": "1 Y at 2.77 Å, 2 Ce at 2.86 Å and 3 Tl (2 at 3.22 and 1 at 3.29 Å)"}, "lowest_mixture_of_other_formulas": [{"formula": "TlCeS2", "space_group": "R-3m", "share_of_atoms": 0.75, "formation_energy_eV_per_atom": -1.677, "structure_is_by_analogy": true}, {"formula": "TlYS2", "space_group": "R-3m", "share_of_atoms": 0.25, "formation_energy_eV_per_atom": -1.736, "structure_is_from": "the Materials Project"}], "energy_above_that_mixture_meV_per_atom": 4}, "notes_on_the_results": {"notes": ["Another state ties with parallel spins, which are shown by convention.", "Through its 6 S, Tl1 shares edges with 6 Tl and 6 Ce, and corners with 6 Y. Through its 6 S, Tl2 shares edges with 6 Tl, 4 Ce and 2 Y, and corners with 6 Ce. Through its 6 S, Ce shares edges with 6 Tl, 4 Ce and 2 Y, and corners with 6 Tl. Through its 6 S, Y shares edges with 6 Tl and 6 Ce, and corners with 6 Tl.", "The formation energy is relative to hcp Tl, fcc Ce, hcp Y (ferromagnetic in r²SCAN+rVV10, unlike the real metal; the moments lower that metal by about 40 meV per Y atom) and orthorhombic S₈.", "The magnetic order is undecided, since the lowest states are too close to rank with confidence.", "Whether the band gap is direct is left open, since the calculated cell is nearly 4 copies of a smaller one, whose bands it folds together.", "Beside the open 4f shell of trivalent Ce, the gap in r²SCAN+rVV10 usually opens at the 4f levels, and one of this size was typically a third of HSE06's in our tests."], "on_the_method": {"known_error": "On compounds with a large volume per atom in our tests, it missed measured formation enthalpies by 0.06 eV per atom and volumes by 1.7% on average. Its competing phases and elements may have used any of our builds. Put on one zero, their energies agreed within 0.13 meV per atom in nine of ten, but about one magnetic run in fifty ended in another state."}}, "run_times": {"relaxation_and_ground_state": ["The learned potential PET-MAD, first guess at the structure, which DFT may not use (16 atoms): 10 s on 4 vCPUs (AMD EPYC).", "Our DFT code, r²SCAN+rVV10 single point, 3 runs (16 atoms, spin-polarised): from 77 s (3×3×3 k-mesh, light settings) to 1.8 min (32 k-points, light settings) on 4 vCPUs (Intel Xeon), summing to 4.7 min.", "Our DFT code, r²SCAN+rVV10 single point, 6 runs (spin-polarised): from 50 s (16 atoms, 3×3×3 k-mesh, light settings) to 4.7 min (32 atoms, 16 k-points, light settings) on 16 vCPUs (Intel Xeon), summing to 14 min.", "Our DFT code, r²SCAN+rVV10 relaxation, 5 runs (spin-polarised): from 2.0 min to 4.8 min (both of those: 16 atoms, 98 k-points, 2 steps) on 16 vCPUs (Intel Xeon), summing to 16 min.", "Our DFT code, r²SCAN+rVV10 single point (16 atoms, 3×3×3 k-mesh, light settings): 12 s on 4 vCPUs (Intel Xeon).", "Our DFT code, r²SCAN+rVV10 single point with band energies, 4 runs (16 atoms, spin-polarised): from 83 s (3×3×3 k-mesh, bands at 16 k-points) to 2.5 min (98 k-points, bands at 51 k-points) on 16 vCPUs (Intel Xeon), summing to 8.2 min.", "Our DFT code, r²SCAN+rVV10+SOC single point with band energies, 2 runs (16 atoms, 3×3×3 k-mesh): 5.7 min (with a search for the band edges over many further k-points) and 6.0 min (bands at 16 k-points) on 16 vCPUs.", "Together these used 14 vCPU-hours."]}}